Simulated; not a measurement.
{"material": "amorphous Ti₀.₉Ca₀.₁O₁.₉ on GaN", "family": "amorphous insulators on GaN and silicon carbide", "design": {"channel": "GaN", "host": "Ti", "guest": "Ca", "share": 0.1, "nitrogen": 0}, "what": "one cell of amorphous Ti₀.₉Ca₀.₁O₁.₉", "formula": "Ca4Ti33O70", "method": "Quenched from the melt with the learned potential PET-MAD, which also gave the vibrations, and relaxed with its cell in r²SCAN (our DFT code). The gap with vibrations is from one snapshot, so its difference from the gap at rest is noisy. A gap is at Γ. It passes over one filled level for every 20 anions, and up to as many empty ones that are spread over fewer than ten atoms. The number of empty levels that are passed over is 0 in r²SCAN, 0 in HSE06, and in dielectric-dependent PBE0 0 at rest and 1 in the snapshot. So those four gaps may not all end on the same level. With no empty level passed over in each, and the same filled ones, the gaps would be 3.23, 4.40, 4.80 and 4.50 eV. Our DFT code is version 0.2.0, and VASP is version 6.6.1, in our patched build r10. PET-MAD gives forces in two ways, as the gradient of its energy and by a quicker direct prediction, which needn't agree with it. This cell was quenched with the gradient, and the glasses in the method's own check against measurements with the direct forces. The optical permittivity is from r²SCAN in VASP.", "check_against_measurements": {"summary": "Barriers for holes were compared with 18 photoemission values from three groups, mostly of simple oxides on GaN. A change of insulator within one group's values was 0.63 eV off, against 1.03 eV for predicting no change, but among the metal oxides alone it was hardly better than predicting no change. Barriers for electrons failed the same check (1.6 eV off, no better than no change), and oxynitrides, the interface's own dipole and the other properties are unchecked.", "properties": {"barrier for holes": {"bar": "missed, with an error in a change of 0.63 eV, where 0.5 was allowed and predicting no change gives 1.03", "least_change_taken_as_resolved": "0.65 eV"}}, "failed": {"barrier for electrons": "an error in a change of 1.63 eV, against a bar of 0.50 and 1.60 for predicting no change"}}, "known_limit": "Against 12 measured cases on GaN and SiC, ten of this method's conduction edges were within about 0.8 eV, as often high as low. MgO's was about 3 eV too low, and that of an oxide of Al and Ti 1.5 eV too high. So a change in the barrier for electrons between insulators was no better than predicting none.", "caveats": ["By our own rule, a cell is partly crystallised if its cations' strongest Bragg peak is over half a perfect crystal's. Glassy ones have 0.15 to 0.4 of it, and some lie between.", "The hybrid's gaps of these glasses can miss those of real films by about 2 eV either way. Silica's is 9.9 eV against a measured 8.9 (Afanas'ev and Stesmans, 2000), and MgO's barriers on GaN are 2.3 eV for holes and 0.1 for electrons, against a measured 1.2 and 2.8 (Supardan and colleagues, 2019)."], "quench_ps": 13.8, "partly_crystallised": false, "density_g_cm3": 3.459, "optical_permittivity_zz": 4.724, "gap_ev": {"r2scan": 3.23, "hse06": 4.4, "dielectric_dependent_pbe0": 4.802, "dielectric_dependent_pbe0_with_vibrations": 4.598}, "cations": {"Ca": {"anions_around": 7.25, "median_bond_angstrom": 2.516}, "Ti": {"anions_around": 5.515, "median_bond_angstrom": 1.93}}, "largest_force_left_ev_angstrom": 0.035, "structure_from_learned_potential": {"lattice_angstrom": [[11.147, 0.0, 0.0], [0.0, 11.147, 0.0], [0.0, 0.0, 11.147]], "sites_fractional": [["Ti", 0.5997, 0.9924, 0.2963], ["O", 0.697, 0.4243, 0.9004], ["O", 0.6091, 0.2606, 0.768], ["Ti", 0.0838, 0.0821, 0.0674], ["O", 0.9063, 0.8145, 0.2694], ["O", 0.6963, 0.5855, 0.1224], ["O", 0.8224, 0.8273, 0.0128], ["Ti", 0.8121, 0.1955, 0.4416], ["O", 0.0925, 0.3887, 0.5547], ["O", 0.0642, 0.8583, 0.46], ["O", 0.1652, 0.8275, 0.2612], ["O", 0.3501, 0.9022, 0.595], ["O", 0.6909, 0.2457, 0.0855], ["O", 0.0908, 0.627, 0.2191], ["Ti", 0.3938, 0.106, 0.0773], ["Ca", 0.7138, 0.4151, 0.6832], ["Ti", 0.1476, 0.7583, 0.1076], ["O", 0.302, 0.2249, 0.6124], ["Ti", 0.9527, 0.7686, 0.9333], ["Ti", 0.8009, 0.7604, 0.3968], ["O", 0.7096, 0.9611, 0.1826], ["Ti", 0.3872, 0.4472, 0.1058], ["Ti", 0.147, 0.2195, 0.5574], ["O", 0.4221, 0.5945, 0.6603], ["O", 0.0523, 0.2455, 0.1294], ["O", 0.2915, 0.7691, 0.039], ["O", 0.4592, 0.1813, 0.937], ["Ti", 0.3017, 0.5804, 0.542], ["O", 0.4208, 0.1923, 0.4145], ["O", 0.5083, 0.845, 0.8151], ["O", 0.0452, 0.8836, 0.05], ["O", 0.2537, 0.447, 0.2409], ["Ti", 0.7773, 0.5213, 0.9973], ["Ti", 0.8518, 0.2399, 0.0937], ["O", 0.5602, 0.7765, 0.0694], ["Ti", 0.7559, 0.1232, 0.745], ["O", 0.4522, 0.5843, 0.1785], ["O", 0.9083, 0.5548, 0.6608], ["O", 0.8906, 0.0572, 0.793], ["Ti", 0.347, 0.3048, 0.3167], ["Ca", 0.0852, 0.459, 0.085], ["O", 0.675, 0.6352, 0.7248], ["Ca", 0.9807, 0.9708, 0.6243], ["Ti", 0.3295, 0.5296, 0.8278], ["Ti", 0.8362, 0.689, 0.712], ["Ti", 0.9803, 0.2147, 0.8126], ["O", 0.6525, 0.9803, 0.7161], ["Ti", 0.4507, 0.2667, 0.698], ["O", 0.9525, 0.8007, 0.7712], ["O", 0.0123, 0.4082, 0.3102], ["Ti", 0.5688, 0.281, 0.422], ["Ti", 0.6678, 0.9288, 0.5607], ["Ti", 0.4394, 0.7967, 0.9699], ["O", 0.3124, 0.4436, 0.4655], ["Ti", 0.0317, 0.2262, 0.2988], ["O", 0.3865, 0.3875, 0.7882], ["O", 0.8759, 0.4292, 0.095], ["O", 0.5328, 0.9935, 0.4809], ["O", 0.7815, 0.0763, 0.5674], ["O", 0.9065, 0.0707, 0.0946], ["O", 0.0496, 0.3787, 0.8072], ["O", 0.2026, 0.5619, 0.7113], ["O", 0.8623, 0.232, 0.2768], ["O", 0.3679, 0.6888, 0.442], ["O", 0.0635, 0.661, 0.9927], ["O", 0.8033, 0.7943, 0.5795], ["O", 0.185, 0.272, 0.3764], ["O", 0.5059, 0.3932, 0.0214], ["O", 0.3319, 0.9551, 0.3805], ["Ti", 0.0545, 0.7167, 0.3567], ["O", 0.733, 0.9149, 0.4033], ["O", 0.8494, 0.6333, 0.8902], ["Ti", 0.3596, 0.0504, 0.5454], ["O", 0.2437, 0.0537, 0.0968], ["O", 0.664, 0.0968, 0.899], ["O", 0.9792, 0.1849, 0.4617], ["O", 0.8793, 0.2526, 0.9383], ["O", 0.4381, 0.6456, 0.8751], ["O", 0.0877, 0.1309, 0.9192], ["O", 0.8446, 0.2628, 0.7066], ["O", 0.0805, 0.0639, 0.2732], ["O", 0.6904, 0.66, 0.3389], ["O", 0.5038, 0.3778, 0.3142], ["O", 0.1471, 0.6074, 0.4586], ["O", 0.3575, 0.2675, 0.157], ["Ti", 0.5766, 0.6803, 0.2009], ["Ti", 0.5277, 0.0248, 0.8402], ["O", 0.1878, 0.0612, 0.507], ["O", 0.5273, 0.8285, 0.305], ["O", 0.5288, 0.3383, 0.574], ["O", 0.7407, 0.341, 0.4646], ["Ti", 0.1518, 0.4575, 0.3729], ["O", 0.0714, 0.1555, 0.6812], ["Ti", 0.5288, 0.7074, 0.7187], ["Ti", 0.1647, 0.9574, 0.3678], ["Ti", 0.435, 0.8343, 0.4484], ["Ca", 0.8155, 0.4837, 0.2976], ["O", 0.5593, 0.7878, 0.5738], ["O", 0.2773, 0.49, 0.9853], ["O", 0.4334, 0.9673, 0.9735], ["O", 0.4474, 0.0932, 0.7045], ["Ti", 0.6057, 0.2755, 0.9464], ["O", 0.9175, 0.6395, 0.4112], ["O", 0.6617, 0.1487, 0.3653], ["Ti", 0.0582, 0.4772, 0.6849], ["Ti", 0.8583, 0.9174, 0.1403], ["O", 0.4895, 0.0607, 0.1986]]}, "structure_after_r2scan": {"lattice_angstrom": [[11.339, 0.014, -0.105], [0.014, 10.999, 0.123], [-0.105, 0.123, 11.011]], "sites_fractional": [["Ti", 0.5992, 0.994, 0.2955], ["O", 0.6971, 0.425, 0.8979], ["O", 0.6133, 0.257, 0.7658], ["Ti", 0.0851, 0.0788, 0.0739], ["O", 0.9019, 0.8152, 0.2725], ["O", 0.6966, 0.5804, 0.1277], ["O", 0.8272, 0.8307, 0.0094], ["Ti", 0.809, 0.1978, 0.4415], ["O", 0.0881, 0.3823, 0.5747], ["O", 0.0619, 0.8618, 0.4645], ["O", 0.158, 0.8281, 0.2642], ["O", 0.3561, 0.8979, 0.5978], ["O", 0.6939, 0.247, 0.0901], ["O", 0.0981, 0.6199, 0.2326], ["Ti", 0.3914, 0.1071, 0.073], ["Ca", 0.714, 0.4148, 0.6771], ["Ti", 0.1529, 0.7569, 0.109], ["O", 0.3039, 0.2276, 0.6133], ["Ti", 0.9576, 0.7737, 0.9359], ["Ti", 0.7957, 0.7556, 0.4037], ["O", 0.703, 0.9631, 0.1769], ["Ti", 0.3913, 0.445, 0.1024], ["Ti", 0.151, 0.2208, 0.5612], ["O", 0.4179, 0.5972, 0.6566], ["O", 0.0466, 0.2463, 0.1317], ["O", 0.2937, 0.7659, 0.0428], ["O", 0.4646, 0.1801, 0.9329], ["Ti", 0.2947, 0.5817, 0.5379], ["O", 0.4212, 0.1931, 0.4137], ["O", 0.5129, 0.8443, 0.817], ["O", 0.0537, 0.884, 0.0438], ["O", 0.2508, 0.4435, 0.218], ["Ti", 0.7749, 0.5216, 0.9985], ["Ti", 0.8538, 0.2404, 0.0928], ["O", 0.5639, 0.7772, 0.0691], ["Ti", 0.7585, 0.1195, 0.7519], ["O", 0.4529, 0.5859, 0.1749], ["O", 0.9052, 0.5519, 0.6659], ["O", 0.8937, 0.0526, 0.7964], ["Ti", 0.3375, 0.3049, 0.316], ["Ca", 0.0872, 0.4448, 0.0479], ["O", 0.674, 0.6331, 0.7292], ["Ca", 0.9799, 0.977, 0.6223], ["Ti", 0.3346, 0.5295, 0.821], ["Ti", 0.835, 0.6853, 0.7193], ["Ti", 0.9799, 0.2165, 0.8106], ["O", 0.6547, 0.9811, 0.7179], ["Ti", 0.4559, 0.2668, 0.6957], ["O", 0.954, 0.7982, 0.7702], ["O", 0.0158, 0.4096, 0.318], ["Ti", 0.5641, 0.2846, 0.4159], ["Ti", 0.6684, 0.9288, 0.5607], ["Ti", 0.4405, 0.7943, 0.9705], ["O", 0.3006, 0.4513, 0.4467], ["Ti", 0.0308, 0.2319, 0.3056], ["O", 0.3955, 0.3868, 0.7856], ["O", 0.8796, 0.4288, 0.0902], ["O", 0.5341, 0.9931, 0.4783], ["O", 0.7809, 0.0748, 0.5682], ["O", 0.9082, 0.0685, 0.1024], ["O", 0.0469, 0.3843, 0.8267], ["O", 0.2029, 0.5612, 0.7112], ["O", 0.8613, 0.2424, 0.279], ["O", 0.3596, 0.6923, 0.4365], ["O", 0.0646, 0.6593, 0.9996], ["O", 0.7978, 0.7913, 0.5817], ["O", 0.1854, 0.2668, 0.3778], ["O", 0.5098, 0.3911, 0.021], ["O", 0.3323, 0.9571, 0.3791], ["Ti", 0.0455, 0.7276, 0.3637], ["O", 0.7312, 0.9147, 0.402], ["O", 0.8518, 0.6339, 0.895], ["Ti", 0.361, 0.0483, 0.5469], ["O", 0.2439, 0.0526, 0.0971], ["O", 0.6676, 0.0918, 0.9056], ["O", 0.9776, 0.1776, 0.4633], ["O", 0.8716, 0.2456, 0.9342], ["O", 0.4408, 0.6447, 0.8751], ["O", 0.0844, 0.1355, 0.9254], ["O", 0.8471, 0.2615, 0.7028], ["O", 0.0845, 0.0661, 0.2746], ["O", 0.6881, 0.6538, 0.3462], ["O", 0.4934, 0.3824, 0.3078], ["O", 0.1413, 0.6159, 0.4638], ["O", 0.3564, 0.2649, 0.1539], ["Ti", 0.578, 0.6769, 0.2024], ["Ti", 0.5316, 0.0238, 0.8422], ["O", 0.191, 0.0573, 0.5136], ["O", 0.5281, 0.8272, 0.3046], ["O", 0.5277, 0.3429, 0.5685], ["O", 0.7378, 0.3439, 0.4632], ["Ti", 0.1525, 0.4886, 0.3408], ["O", 0.0753, 0.1541, 0.6878], ["Ti", 0.5291, 0.7053, 0.7197], ["Ti", 0.1674, 0.96, 0.3708], ["Ti", 0.4364, 0.8337, 0.4455], ["Ca", 0.8214, 0.4796, 0.2966], ["O", 0.5599, 0.7856, 0.572], ["O", 0.282, 0.4866, 0.9763], ["O", 0.4292, 0.9657, 0.9708], ["O", 0.4511, 0.091, 0.7024], ["Ti", 0.6102, 0.2754, 0.9479], ["O", 0.9149, 0.6383, 0.4147], ["O", 0.6603, 0.1519, 0.3626], ["Ti", 0.0573, 0.479, 0.6936], ["Ti", 0.8486, 0.919, 0.1423], ["O", 0.4869, 0.061, 0.1967]]}, "run_times": ["r²SCAN and HSE06 on the channel's crystal in our DFT code (4 atoms): 11 s on 16 vCPUs (Intel Xeon).", "melt and quench of the insulator on the channel with PET-MAD, 10 runs (287 atoms): 1,204 to 1,695 s each on 16 vCPUs (AMD EPYC).", "r²SCAN relaxation of the stack in our DFT code, 10 runs (377 atoms): 394 to 1,107 s each on 16 vCPUs (Intel Xeon).", "melt, quench and vibrations of the glass with PET-MAD, on its energy's gradient, 6 runs (107 atoms): 3,838 to 4,929 s each on 4 vCPUs (AMD EPYC).", "r²SCAN relaxation of the glass in our DFT code, 6 runs (107 atoms): 153 to 677 s each on 16 vCPUs (AMD EPYC, Intel Xeon).", "levels of the glass in our DFT code, once with HSE06 and twice with dielectric-dependent PBE0, 6 runs (107 atoms): 368 to 1,135 s each on 16 vCPUs (AMD EPYC, Intel Xeon)."]}